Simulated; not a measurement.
{"formula": "La2ScNiIr2Sn3", "space_group": "Amm2", "property": "electric field gradients and quadrupole couplings", "method": {"name": "r²SCAN", "program": "our DFT code", "known_error": "These runs use's own PAW data, which differ from the ground state's."}, "notes": ["The gradients are for atoms at rest. Vzz is the tensor's principal value of largest size. A coupling is the size of eQVzz/h, for the isotope's tabulated quadrupole moment Q (Stone, IAEA, INDC(NDS)-0833, 2021). A site's number counts its element's sites in the structure's order.", "Spin–orbit coupling is left out, which can move the gradients at and beside Ir and Sn. In our tests it moved some heavy elements' by next to nothing, and Bi's in Bi₂Se₃ by over half."], "caution": "Some of these results are doubtful; see the notes after them.", "structure": {"cell": {"a": 4.043, "b": 12.663, "c": 7.556}, "sites": [["La", "4d", 0, 0.2074, 0], ["Sc", "2a", 0, 0, 0.3888], ["Ni", "2a", 0, 0, 0.7759], ["Ir", "4e", 0.5, 0.1437, 0.2977], ["Sn", "2b", 0.5, 0, 0.0289], ["Sn", "4e", 0.5, 0.1208, 0.6645]], "relaxed_in": "r²SCAN", "starting_structure": "a calculated one from the Open Quantum Materials Database"}, "values": {"sites": {"La": {"Vzz_1e21_V_per_m2": 7.13, "asymmetry": 0.65, "isotope": "139La", "quadrupole_coupling_size_MHz": 35.5, "highest_NQR_line_MHz": 7.27}, "Sc": {"Vzz_1e21_V_per_m2": 2.89, "asymmetry": 0.92, "isotope": "45Sc", "quadrupole_coupling_size_MHz": 15.4, "highest_NQR_line_MHz": 2.99}, "Ni": {"Vzz_1e21_V_per_m2": 3.11, "asymmetry": 0.25, "isotope": "61Ni", "quadrupole_coupling_size_MHz": 12.2, "highest_NQR_line_MHz": 6.15}, "Ir": {"Vzz_1e21_V_per_m2": 32.5, "asymmetry": 0.93, "Vzz_axis": "along a", "isotope": "191Ir", "quadrupole_coupling_size_MHz": 642, "highest_NQR_line_MHz": 364}, "Sn1": {"Vzz_1e21_V_per_m2": -11.1, "asymmetry": 0.74}, "Sn2": {"Vzz_1e21_V_per_m2": 10.9, "asymmetry": 0.33}}}, "ground_state": {"method": "r²SCAN", "program": "our DFT code", "energy_above_hull_meV_per_atom": 97, "magnetic_order": "none"}, "notes_on_the_results": {"notes": ["By Löwdin's projections in our DFT code, Ir's d orbitals hold 8.19 electrons, and dxy + dx²−y² − (dxz + dyz)/2 − dz² is −0.06, with z along the axis of Vzz. These counts move charge from anions to cations, so they compare only between sites with like neighbours, and to about 0.03 electron. A positive imbalance makes Vzz more positive, but uneven p orbitals, which aren't counted, often outweigh it.", "The gradient at Ir is less sure than the known error says.", "The gradient at Ni is less sure than the known error says. In our repeats of gradients over 0.3 × 10²¹ V/m² that passed our other checks, our DFT code's and VASP's sizes differed by over a quarter at 17 of 48 sites of Ni, against 4% of the sites of most other elements.", "At La, Sc, Ni, Sn1 and Sn2, a coarser mesh of k-points may change the gradient by up to a quarter, or by 0.04 × 10²¹ V/m² where it is small.", "Where the asymmetry is near 1, Vzz's sign and axis say little."]}, "run_times": {"this_property": ["Our DFT code, r²SCAN single point with electric field gradients (9 atoms, 2,112 k-points): 68 s on 16 vCPUs (Intel Xeon).", "Our DFT code, r²SCAN single point with electric field gradients on a coarser k-mesh as a check (9 atoms, 960 k-points): 57 s on 4 vCPUs (AMD EPYC).", "Our DFT code, r²SCAN single point (9 atoms, 480 k-points): 53 s on 4 vCPUs (AMD EPYC).", "Together these used 25 vCPU-minutes."]}}